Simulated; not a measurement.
{"title": "Selective deposition: Mo(CO)₆ [hexacarbonylmolybdenum] on a layer of the inhibitor BuNH₂ [butylamine] on amorphous Si₃N₄ with 4.3 NH₂ and 4.3 NH per nm²", "layer": {"each_molecule_binds_by": "BuNH₂ → C₄H₁₁N*", "note": "The layer is taken as given here, whether or not it would form and last at a process's temperature."}, "notation": "A star marks what is bound to the surface, and an inhibitor's group is written as its formula in square brackets.", "series": [{"series": "Selective deposition: Mo(CO)₆ [hexacarbonylmolybdenum] on a layer of BuNH₂ [butylamine] on each surface", "what_changes": "the surface"}, {"series": "Selective deposition: each precursor on a layer of BuNH₂ [butylamine] on amorphous Si₃N₄ with 4.3 NH₂ and 4.3 NH per nm²", "what_changes": "the precursor"}, {"series": "Selective deposition: Mo(CO)₆ [hexacarbonylmolybdenum] on a layer of each inhibitor on amorphous Si₃N₄ with 4.3 NH₂ and 4.3 NH per nm²", "what_changes": "the inhibitor"}], "method": {"slab": "The slab was cut from a glass that learned NEP potentials quenched from the melt, and that r²SCAN+rVV10 relaxed to zero stress. Its lower part is held, and the cut bonds there are capped with H. The learned PET-MAD-S 1.6 annealed both the glass and the slab's top, and r²SCAN+rVV10 then chose among several forms. Learned potentials proposed the layer's packing. For this record DFT relaxed all but the 39 held atoms of the slab's 137 (Si₃₁C₈H₅₀N₄₈), in a periodic cell of 10.73 by 10.87 Å at 87° (1.16 nm²) that is 27.5 Å high. Those atoms and that height are the full layer's.", "dft": "Plane-wave PAW DFT, with a cutoff of 540 eV (around which the plane waves fade out), the Γ point alone, Gaussian smearing of 0.01 eV and a dipole correction. Each gas is one molecule in a box, at the same cutoff. Structures were converged on r²SCAN+rVV10's own forces, to 0.05 eV/Å, or at worst 0.1, unless a doubt says otherwise, by our optimiser, in which a learned potential only chooses the next point. Each energy is then a single point with a search for lower electronic states, magnetic ones included. The values in HSE06-D3(BJ), optB88-vdW, rev-vdW-DF2 and ωB97M-V are such single points on r²SCAN+rVV10's structures, and not those methods' own minima or saddles.", "search": "The structures were proposed by the potential PET-MAD (PET-MAD-S 1.6, learned from r²SCAN without spin), with D3(BJ) added. For binding, the whole precursor was dropped on the layer from up to 32 starts, and the lowest were briefly annealed with the layer. A reaction's own start counts as bound too, unless the potential's way in to it has a hump that would hinder it. A lower start behind such a hump is noted, or listed as a reaction if it binds by over 1.8 eV. Each search's energies count from the lowest, in DFT, of a few forms of the layer alone, among them any lower one that it had itself made. These reactions were searched, unless a note says otherwise: the sort that is fastest on the clean face and up to two others, at the roomiest places that the layer leaves, and the likeliest of a few sorts of attack on the inhibitor. For each, the precursor was lowered into the layer from up to 32 starts, held with its bonds half made, and annealed. The lowest structures were climbed to saddles, or scanned along those bonds. Where the top was low, the precursor was also drawn back out by stages, to look for a higher point on its way in. DFT then converged the best path's top and its products, but didn't follow the path between them. A saddle has a negative curvature in DFT along the reacting bonds, and may have soft unstable motions besides. Where none was reached, the top is a structure that springs held, without the springs' energy, which can lie above or below the true saddle. Where the way in has a top too, the values are for the one whose free energy at 500 K is estimated to be higher, and each rate takes whichever is higher by its own method and temperature. A second learned potential also annealed some of the best structures, and its structure is used where DFT found that clearly lower. A lower pose or path, or another reaction altogether, may exist.", "states": "All of these are r²SCAN+rVV10's, unless a key names another method. An atom's number is its place in the cell, and a bonded neighbour is any atom within about 1.3 times the sum of the covalent radii, which at a saddle can be a mere contact. Energies count from the surface before the step, with any arriving gas far away. A slab's gap and edges are those of the whole thin slab at its k-points, surface states and underside included, so they aren't the material's own. The dipole is the whole cell's, and is positive where its positive end is on top. The room above a site is the mean distance to the inhibitors' nearest heavy atom from points 1.5, 3 and 4.5 Å above it, each counted up to 6 Å. Positions are those of the precursor and the atoms that hold it, with the vacuum along +z.", "rates": "Rates are by transition-state theory, from each named method's energies on r²SCAN+rVV10's structures, with a value for each temperature. The spread is the range of the methods' logarithms. rev-vdW-DF2 and optB88-vdW are close kin, so their agreement shows little. Gases are ideal, with their translation, rigid rotation, symmetry number and spin. Calculated vibrations are r²SCAN+rVV10's harmonic ones, of the whole molecule and of the surface's light atoms that it engages. A small imaginary one counts as real, and any under 50 cm⁻¹ is raised to that. Estimated vibrations come from a rule of ours, which turns a gas's rigid motions into soft vibrations and is fitted to calculated ones, so their prefactors are only typical ones. On 919 calculated states, most of them outside that fit, it misses the free energy's thermal part by 12% on average (about 13-fold in a rate at 280 °C), and by far more with bulky ligands, so it's shifted to match a like calculated state where there is one. For a bulky precursor that is bonded or reacting on an insulator's layer, that shift instead comes from fits of ours to how tightly its structure is held, made on about 4,000 calculated states. With each face left out in turn, they miss those states' thermal part by 5% on average (about threefold in a rate at 250 °C). They're less sure in the most crowded states, and at a top that is no saddle. Every site is taken to cover 0.2 nm², to match the calculated one, to ignore its neighbours and to trap each molecule that strikes it while it's empty. Desorption follows from that by detailed balance. “At once” marks a constant over kT/h, about 10¹³ s⁻¹, where this theory fails and no spread is given. A reaction's rate is how fast an unreacted site is converted for good, if that were its only reaction. A product can fall back until its by-product leaves, or until a further step uses it up, which is assumed to take a second. Only the time that a site spends unreacted is counted, so a rate can exceed that step's. The rate includes the wait for a molecule, so it can't exceed the collisions, and methods that all reach that limit may still differ on the barrier. Tunnelling, other conformers and a weakly bound molecule's free gliding are left out, so the spread isn't the whole error. These are single steps on an ideal face, and not rates of growth."}, "known_errors": ["This method's transition states missed our check against measurements: r²SCAN+rVV10 put 18 of 19, mostly of small molecules on silicon and metals, lower against the gas than experiments do, and was off by 0.38 eV on average (76% of their mean size, or 3.7 decades in a rate at 250 °C), and rev-vdW-DF2 by 0.30 eV (59%). A second check judged r²SCAN+rVV10's mean errors by pass marks that we fixed beforehand. Its measurements are mostly of small molecules, and its desorptions mostly of weakly bound ones, near 200 K. The 55 free-energy barriers to desorption from metals were 22% off, mostly too high, which passes, but is no better than guessing one value for all (rev-vdW-DF2 was 30% off, mostly too low, and misses). Without Au and Ag r²SCAN+rVV10's error is 32%, which would miss. The 31 on bare oxides and graphite were 18% off, which passes (rev-vdW-DF2 was 29% off, and misses). The 20 prefactors of desorption were 1.5 decades off, mostly too high, which only just passes, but is no better than guessing one value for all. The 16 free-energy barriers to a first reaction on metals were 26% off, mostly too low, which misses (rev-vdW-DF2 was 26% off, mostly too low, and misses). The 14 free-energy barriers to a layer's decomposition on metals were 51% off, mostly too high, which misses, and is no better than guessing one value for all (rev-vdW-DF2 was 50% off, and misses). The worst was four times too high, in a perfect layer that left its fragments no free site, and 3 more layers gave no value. The 10 chances that a precursor reacts at a collision were 4.2 decades off, too high in 8, which misses, and is no better than guessing one value for all (rev-vdW-DF2 was 4.0 decades off, too high in 8, and misses). About half of those references are our estimates from the dose that saturates a face, whereas the calculation is for its best site. The 12 chances that H₂ or CH₄ reacts at a collision with a metal were 1.6 decades off, too high in 12, which passes (rev-vdW-DF2 was 1.0 decades off, too high in 10, and passes). The 43 full layers' densities were 27% off, which misses. On metals the outcome was right for 42 of 43 molecules that react on heating, and 18 of 27 that leave whole, which misses. Another 5 of its slowest cases hadn't ended. No rate was checked for a precursor of Mo, Ru or Hf, on a native oxide, or for any precursor on a layer.", "The layer is one packing in a small periodic cell, on an ideal slab, and a missing molecule repeats in every cell. A real layer has a range of gaps, and boundaries and dirt, and can spread aside to make room. A co-reactant can also change it, as by hydrolysing a silane's remaining ligands. So these numbers don't say whether a real film grows. No barrier in a layer has been checked against a measurement.", "Forty cases on layers were searched again, from another seed and with twice the effort. In r²SCAN+rVV10, 76 bound states moved by 0.06 eV on average (5% of the binding), and three were lower by 0.2 to 0.9 eV. 126 reactions' tops moved by 0.15 eV (13% of their mean distance from the gas's level): 12 were lower by 0.2 to 1.3 eV, and 14 higher by 0.2 to 1.0. So the fastest rate at 250 °C moved over a hundredfold on 17 of 75 faces. Both searches share their potentials and their rules for sites, and can miss the same path.", "Outside the rates, energies are electronic ones, extrapolated to no smearing, with no zero-point, thermal or entropy terms and no spin–orbit coupling. They hold for this slab and coverage, and the slab's size wasn't varied for this case.", "These are calculated steps on ideal slabs, and no forecast of whether or where a film grows, even where the methods agree. A rule that we built on such steps called 22 of 50 published cases of selective deposition rightly (44%), where always saying “no selectivity” gets 25.", "The Si₃N₄ slab isn't in its lowest form. The values here count from the slab as it was prepared, unless they say otherwise."], "doubts": ["This is one patch of 1.2 nm² of one glass, whose sites differ from each other and from other patches'. Its top has tetrahedra that share an edge, which may be unusually reactive."], "on_the_full_layer": {"the_layer_alone": {"room_above_the_roomiest_site_Å": 4.1, "gap_eV": {"r²SCAN+rVV10": 3.35, "HSE06-D3(BJ)": 3.76}, "band_edges_from_the_vacuum_eV": {"r²SCAN+rVV10": {"highest_filled": -3.84, "lowest_empty": -0.49}, "HSE06-D3(BJ)": {"highest_filled": -4.42, "lowest_empty": -0.66}}, "dipole_e_Å": 0.84}, "binding": {"value": {"quantity": "adsorption energy of the whole precursor, which is negative where it binds", "eV": {"r²SCAN+rVV10": -0.58, "HSE06-D3(BJ)": -0.63, "optB88-vdW": -0.78, "rev-vdW-DF2": -0.47, "ωB97M-V": -0.66}, "agreement": "The slab's 5 methods with dispersion agree on the sign, and span 0.31 eV, or 53% of r²SCAN+rVV10's value."}, "held_by": "no bond or hydrogen bond, going by distances", "shortest_distances_Å": {"its O to the face's H": 2.45}, "height_of_its_Mo_above_the_undisturbed_layer's_highest_heavy_atom_Å": 0.8, "bader_charge_of_the_bound_molecule_e": -0.05}, "reactions": [{"sort": "loss of its CO to the gas", "equation": "Mo(CO)₆ → Mo(CO)₅* + CO", "outcome": "DFT converged a saddle, which in the learned potential leads from the whole precursor to the products. On the way in between the inhibitors, the potential found no hump that lay above both its own top of the reaction and a level 1.1 eV under the gas.", "values": [{"quantity": "energy of the saddle, from the layer and the gas apart", "eV": {"r²SCAN+rVV10": 0.47, "HSE06-D3(BJ)": 0.45, "optB88-vdW": 0.26, "rev-vdW-DF2": 0.6, "ωB97M-V": 0.45}, "agreement": "The slab's 5 methods with dispersion agree on the sign, and span 0.34 eV, or 72% of r²SCAN+rVV10's value."}, {"quantity": "barrier, from the bound precursor to the saddle", "eV": {"r²SCAN+rVV10": 1.06, "HSE06-D3(BJ)": 1.09, "optB88-vdW": 1.04, "rev-vdW-DF2": 1.07, "ωB97M-V": 1.11}, "agreement": "The slab's 5 methods with dispersion span 0.07 eV, or 7% of r²SCAN+rVV10's value."}, {"quantity": "that top less the same reaction's on the clean face, each from its own reactants apart, in its own cell and at its own best site, which needn't be the same one", "eV": {"r²SCAN+rVV10": -0.07, "HSE06-D3(BJ)": -0.04, "optB88-vdW": -0.17, "rev-vdW-DF2": -0.06, "ωB97M-V": -0.12}, "agreement": "The slab's 5 methods with dispersion agree on the sign, and span 0.13 eV, about a value near zero."}, {"quantity": "reaction energy with all the products on the surface, from the layer and the gas apart", "eV": {"r²SCAN+rVV10": -0.26, "HSE06-D3(BJ)": -0.4, "optB88-vdW": -0.48, "rev-vdW-DF2": -0.11, "ωB97M-V": -0.41}, "agreement": "The slab's 5 methods with dispersion agree on the sign, and span 0.37 eV, or 142% of r²SCAN+rVV10's value."}, {"quantity": "reaction energy with its last product in the gas, from the layer and the gas apart", "eV": {"r²SCAN+rVV10": -0.01, "HSE06-D3(BJ)": -0.15, "optB88-vdW": -0.16, "rev-vdW-DF2": 0.11, "ωB97M-V": -0.15}, "agreement": "The slab's 5 methods with dispersion disagree on the sign, and span 0.27 eV."}], "states": [{"state": "the reaction's top", "energy_eV": 0.47, "lengths_Å": {"Mo138–N103": 2.84, "Mo138–C139": 2.78}, "height_of_its_Mo_above_the_undisturbed_layer's_highest_heavy_atom_Å": 0.2, "bonded_neighbours_Å": {"N103": "H105 1.01, H104 1.02, Si71 1.77", "Mo138": "C149 1.94, C143 2.03, C141 2.03, C145 2.05, C147 2.05", "C139": "O140 1.13"}, "bader_charges_e": {"N103": -1.5, "Mo138": 1.45, "C139": 1.1}, "gap_eV": {"r²SCAN+rVV10": 1.45, "HSE06-D3(BJ)": 2.37}, "dipole_e_Å": 0.2}, {"state": "the products on the surface", "energy_eV": -0.26, "lengths_Å": {"Mo138–N103": 2.33, "Mo138–C139": 4.67}, "height_of_its_Mo_above_the_undisturbed_layer's_highest_heavy_atom_Å": -0.5, "bonded_neighbours_Å": {"N103": "H105 1.02, H104 1.02, Si71 1.79, Mo138 2.33", "Mo138": "C149 1.97, C143 2.02, C141 2.02, C145 2.06, C147 2.06, N103 2.33", "C139": "O140 1.13"}, "bader_charges_e": {"N103": -1.51, "Mo138": 1.48, "C139": 1.2}, "gap_eV": {"r²SCAN+rVV10": 2.07, "HSE06-D3(BJ)": 3.03}, "dipole_e_Å": 0.08}, {"state": "the surface without what leaves", "energy_eV": -0.01, "lengths_Å": {"Mo138–N103": 2.33}, "height_of_its_Mo_above_the_undisturbed_layer's_highest_heavy_atom_Å": -0.5, "bonded_neighbours_Å": {"N103": "H105 1.02, H104 1.02, Si71 1.79, Mo138 2.33", "Mo138": "C149 1.97, C141 2.01, C143 2.02, C145 2.05, C147 2.06, N103 2.33"}, "bader_charges_e": {"N103": -1.51, "Mo138": 1.48}, "gap_eV": {"r²SCAN+rVV10": 2.1, "HSE06-D3(BJ)": 3.05}, "dipole_e_Å": 0.07}], "positions_Å": {"the reaction's top": "Si71 1.25 1.32 13.27; N103 0.73 1.69 14.92; H104 0.04 1.01 15.22; H105 0.27 2.60 14.92; Mo138 1.41 2.43 17.58; C139 -1.23 2.87 16.85; O140 -2.11 3.42 17.32; C141 1.94 0.47 17.54; O142 2.32 -0.62 17.52; C143 2.85 2.75 16.18; O144 3.69 2.88 15.41; C145 0.09 2.01 19.10; O146 -0.55 1.78 20.01; C147 1.05 4.45 17.62; O148 0.92 5.59 17.67; C149 2.71 2.74 18.99; O150 3.50 2.93 19.80"}, "notes_on_the_results": {"doubts": ["The search met a form of the layer that lies 0.20 eV below the one that it was given, and its energies count from that."]}}, {"sort": "a reaction in which the face's Si–N bond parts", "equation": "Mo(CO)₆ → MoC₆O₆(NH₂)*, with what it took from the face in brackets", "outcome": "DFT converged a saddle, which in the learned potential leads from the whole precursor to the products. On the way in between the inhibitors, the potential found no hump that lay above both its own top of the reaction and a level 1.1 eV under the gas.", "values": [{"quantity": "energy of the saddle, from the layer and the gas apart", "eV": {"r²SCAN+rVV10": 0.42, "HSE06-D3(BJ)": 0.33, "optB88-vdW": 0.42, "rev-vdW-DF2": 0.61, "ωB97M-V": 0.64}, "agreement": "The slab's 5 methods with dispersion agree on the sign, and span 0.31 eV, or 74% of r²SCAN+rVV10's value."}, {"quantity": "barrier, from the bound precursor to the saddle", "eV": {"r²SCAN+rVV10": 1.01, "HSE06-D3(BJ)": 0.97, "optB88-vdW": 1.2, "rev-vdW-DF2": 1.09, "ωB97M-V": 1.3}, "agreement": "The slab's 5 methods with dispersion span 0.33 eV, or 33% of r²SCAN+rVV10's value."}, {"quantity": "that top less the same reaction's on the clean face, each from its own reactants apart, in its own cell and at its own best site, which needn't be the same one", "eV": {"r²SCAN+rVV10": -0.57, "HSE06-D3(BJ)": -0.54, "optB88-vdW": -0.48, "rev-vdW-DF2": -0.42, "ωB97M-V": -0.52}, "agreement": "The slab's 5 methods with dispersion agree on the sign, and span 0.15 eV, or 26% of r²SCAN+rVV10's value."}, {"quantity": "reaction energy with all the products on the surface, from the layer and the gas apart", "eV": {"r²SCAN+rVV10": -0.74, "HSE06-D3(BJ)": -0.75, "optB88-vdW": -0.75, "rev-vdW-DF2": -0.49, "ωB97M-V": -0.55}, "agreement": "The slab's 5 methods with dispersion agree on the sign, and span 0.26 eV, or 35% of r²SCAN+rVV10's value."}], "states": [{"state": "the reaction's top", "energy_eV": 0.42, "lengths_Å": {"O142–Si61": 1.85, "C141–N91": 1.31, "Si61–N91": 2.13}, "height_of_its_Mo_above_the_undisturbed_layer's_highest_heavy_atom_Å": -0.6, "other_changes_among_the_surface's_own_bonds": "N55–H87 and N68–H92 formed, and N68–H87 and N91–H92 parted", "bonded_neighbours_Å": {"Si61": "N58 1.78, N53 1.82, N48 1.84, N91 2.13, O142 1.85", "N91": "H93 1.02, C141 1.31, Si61 2.13", "C141": "N91 1.31, O142 1.33, Mo138 2.26", "O142": "C141 1.33, Si61 1.85"}, "bader_charges_e": {"Si61": 3.15, "N91": -1.47, "C141": 0.99, "O142": -1.38}, "gap_eV": {"r²SCAN+rVV10": 2.63, "HSE06-D3(BJ)": 3.61}, "dipole_e_Å": 0.09}, {"state": "the products on the surface", "energy_eV": -0.74, "lengths_Å": {"O142–Si61": 1.69, "C141–N91": 1.29, "Si61–N91": 3.24}, "height_of_its_Mo_above_the_undisturbed_layer's_highest_heavy_atom_Å": -0.5, "other_changes_among_the_surface's_own_bonds": "N55–H87 and N68–H92 formed, and N68–H87 and N91–H92 parted", "bonded_neighbours_Å": {"Si61": "O142 1.69, N58 1.72, N53 1.76, N48 1.81", "N91": "H93 1.02, C141 1.29", "C141": "N91 1.29, O142 1.40, Mo138 2.30", "O142": "C141 1.40, Si61 1.69"}, "bader_charges_e": {"Si61": 3.21, "N91": -1.31, "C141": 0.94, "O142": -1.44}, "gap_eV": {"r²SCAN+rVV10": 3.03, "HSE06-D3(BJ)": 3.93}, "dipole_e_Å": -0.12}]}], "not_searched": ["No attack on the inhibitor was searched, since none of the usual sorts suits it and this precursor."], "rates": {"celsius": [150, 250, 350], "gas_pressure_Pa": 10, "log10_collisions_with_a_site_per_second": [4.2, 4.2, 4.1], "the_whole_molecule": {"vibrations": "estimated", "entropy_of_adsorption_J_per_mol_K_at_250_C_and_1_bar": -162, "desorption": {"log10_prefactor_per_second_at_250_C": 16.4, "arrhenius_activation_energy_eV_at_250_C": {"r²SCAN+rVV10": 0.47, "rev-vdW-DF2": 0.36, "optB88-vdW": 0.67, "HSE06-D3(BJ)": 0.52, "ωB97M-V": 0.54}, "log10_rate_constant_per_second": {"r²SCAN+rVV10": [10.8, 11.9, 12.6], "rev-vdW-DF2": [12.1, 12.9, "at once"], "optB88-vdW": [8.4, 10.0, 11.0], "HSE06-D3(BJ)": [10.2, 11.4, 12.2], "ωB97M-V": [9.9, 11.2, 12.0], "spread": [3.7, 2.9, null]}}, "log10_share_of_sites_taken_if_it_did_not_react": {"r²SCAN+rVV10": [-6.6, -7.7, -8.5], "rev-vdW-DF2": [-7.9, -8.8, -9.4], "optB88-vdW": [-4.2, -5.8, -6.9], "HSE06-D3(BJ)": [-6.0, -7.2, -8.1], "ωB97M-V": [-5.7, -7.0, -7.9], "spread": [3.7, 3.0, 2.5]}}, "reactions": [{"equation": "Mo(CO)₆ → Mo(CO)₅* + CO", "vibrations": "calculated and estimated", "over_its_transition_state_from_the_bound_molecule": {"log10_prefactor_per_second_at_250_C": 12.5, "arrhenius_activation_energy_eV_at_250_C": {"r²SCAN+rVV10": 1.04, "rev-vdW-DF2": 1.05, "optB88-vdW": 1.02, "HSE06-D3(BJ)": 1.07, "ωB97M-V": 1.09}, "log10_rate_constant_per_second": {"r²SCAN+rVV10": [0.2, 2.5, 4.1], "rev-vdW-DF2": [0.0, 2.4, 4.0], "optB88-vdW": [0.3, 2.7, 4.3], "HSE06-D3(BJ)": [-0.2, 2.2, 3.9], "ωB97M-V": [-0.5, 2.0, 3.7], "spread": [0.8, 0.7, 0.6]}}, "log10_reverse_rate_constant_per_second": {"r²SCAN+rVV10": [4.0, 5.7, 6.8], "rev-vdW-DF2": [4.3, 5.9, 7.0], "optB88-vdW": [4.0, 5.7, 6.8], "HSE06-D3(BJ)": [2.6, 4.6, 5.9], "ωB97M-V": [2.6, 4.5, 5.8], "spread": [1.7, 1.4, 1.2]}, "desorption_of_its_by_product": {"log10_rate_constant_per_second": {"r²SCAN+rVV10": [12.9, "at once", "at once"], "rev-vdW-DF2": ["at once", "at once", "at once"], "optB88-vdW": [12.1, 12.6, 12.9], "HSE06-D3(BJ)": [12.9, "at once", "at once"], "ωB97M-V": [12.8, "at once", "at once"]}}, "log10_chance_that_a_colliding_molecule_reacts_before_it_leaves": {"r²SCAN+rVV10": [-10.6, -9.4, -8.5], "rev-vdW-DF2": [-12.1, -10.6, -9.5], "optB88-vdW": [-8.1, -7.3, -6.8], "HSE06-D3(BJ)": [-10.4, -9.2, -8.3], "ωB97M-V": [-10.4, -9.2, -8.3], "spread": [4.0, 3.3, 2.7]}, "log10_rate_per_site_per_second_if_it_were_the_only_reaction": {"r²SCAN+rVV10": [-6.4, -5.2, -4.4], "rev-vdW-DF2": [-7.9, -6.4, -5.4], "optB88-vdW": [-3.9, -3.2, -2.6], "HSE06-D3(BJ)": [-6.2, -5.0, -4.2], "ωB97M-V": [-6.2, -5.0, -4.2], "spread": [4.0, 3.2, 2.8]}}, {"equation": "Mo(CO)₆ → MoC₆O₆(NH₂)*, with what it took from the face in brackets", "note": "By r²SCAN+rVV10 at 250 °C its product mostly falls back, so its rate rests on the assumed further step, and would be higher if that is quicker.", "vibrations": "calculated and estimated", "over_its_transition_state_from_the_bound_molecule": {"log10_prefactor_per_second_at_250_C": 10.1, "log10_rate_constant_per_second": {"r²SCAN+rVV10": [-2.0, 0.3, 1.9], "rev-vdW-DF2": [-2.9, -0.4, 1.2], "optB88-vdW": [-4.3, -1.6, 0.3], "HSE06-D3(BJ)": [-1.5, 0.7, 2.2], "ωB97M-V": [-5.5, -2.5, -0.5], "spread": [4.0, 3.2, 2.7]}}, "log10_rate_per_site_per_second_if_it_were_the_only_reaction": {"r²SCAN+rVV10": [-8.6, -7.9, -8.7], "rev-vdW-DF2": [-10.8, -10.2, -10.8], "optB88-vdW": [-8.6, -7.8, -8.7], "HSE06-D3(BJ)": [-7.5, -7.7, -8.7], "ωB97M-V": [-11.2, -9.9, -10.3], "spread": [3.7, 2.5, 2.1]}}]}}, "on_the_layer_with_one_molecule_missing": {"the_layer_alone": {"room_above_the_roomiest_site_Å": 5.8, "gap_eV": {"r²SCAN+rVV10": 3.78, "HSE06-D3(BJ)": 4.31}, "band_edges_from_the_vacuum_eV": {"r²SCAN+rVV10": {"highest_filled": -4.38, "lowest_empty": -0.6}, "HSE06-D3(BJ)": {"highest_filled": -4.97, "lowest_empty": -0.66}}, "dipole_e_Å": 0.58}, "binding": {"value": {"quantity": "adsorption energy of the whole precursor, which is negative where it binds", "eV": {"r²SCAN+rVV10": -0.59, "HSE06-D3(BJ)": -0.7, "optB88-vdW": -0.77, "rev-vdW-DF2": -0.47, "ωB97M-V": -0.67}, "agreement": "The slab's 5 methods with dispersion agree on the sign, and span 0.30 eV, or 51% of r²SCAN+rVV10's value."}, "held_by": "hydrogen bonding of its O to the face's H", "shortest_distances_Å": {"its O to the face's H": 2.18}, "height_of_its_Mo_above_the_undisturbed_layer's_highest_heavy_atom_Å": -0.1, "bader_charge_of_the_bound_molecule_e": -0.04}, "reactions": [{"sort": "loss of its CO to the gas", "equation": "Mo(CO)₆ → Mo(CO)₅* + CO"}, {"sort": "a reaction in which the face's Si–N bond parts", "equation": "Mo(CO)₆ → MoC₆O₆(NH₂)*, with what it took from the face in brackets", "outcome": "DFT converged a saddle, which in the learned potential leads from the whole precursor to the products. On the way in between the inhibitors, the potential found no hump that lay above both its own top of the reaction and a level 1.1 eV under the gas.", "values": [{"quantity": "energy of the saddle, from the layer and the gas apart", "eV": {"r²SCAN+rVV10": 0.66, "HSE06-D3(BJ)": 0.54, "optB88-vdW": 0.44, "rev-vdW-DF2": 0.63, "ωB97M-V": 0.82}, "agreement": "The slab's 5 methods with dispersion agree on the sign, and span 0.38 eV, or 58% of r²SCAN+rVV10's value."}, {"quantity": "barrier, from the bound precursor to the saddle", "eV": {"r²SCAN+rVV10": 1.26, "HSE06-D3(BJ)": 1.25, "optB88-vdW": 1.21, "rev-vdW-DF2": 1.11, "ωB97M-V": 1.5}, "agreement": "The slab's 5 methods with dispersion span 0.39 eV, or 31% of r²SCAN+rVV10's value."}, {"quantity": "that top less the same reaction's on the clean face, each from its own reactants apart, in its own cell and at its own best site, which needn't be the same one", "eV": {"r²SCAN+rVV10": -0.33, "HSE06-D3(BJ)": -0.34, "optB88-vdW": -0.46, "rev-vdW-DF2": -0.41, "ωB97M-V": -0.34}, "agreement": "The slab's 5 methods with dispersion agree on the sign, and span 0.13 eV, or 39% of r²SCAN+rVV10's value."}, {"quantity": "reaction energy with all the products on the surface, from the layer and the gas apart", "eV": {"r²SCAN+rVV10": -0.79, "HSE06-D3(BJ)": -0.91, "optB88-vdW": -0.91, "rev-vdW-DF2": -0.67, "ωB97M-V": -0.62}, "agreement": "The slab's 5 methods with dispersion agree on the sign, and span 0.29 eV, or 37% of r²SCAN+rVV10's value."}], "states": [{"state": "the reaction's top", "energy_eV": 0.66, "lengths_Å": {"O126–Si63": 2.15, "C125–N97": 1.47, "Si63–N97": 2.02}, "height_of_its_Mo_above_the_undisturbed_layer's_highest_heavy_atom_Å": -0.4, "bonded_neighbours_Å": {"Si63": "N66 1.75, N53 1.76, N45 1.79, N97 2.02, O126 2.15", "N97": "H99 1.02, H98 1.03, C125 1.47, Si63 2.02", "C125": "O126 1.25, N97 1.47, Mo122 2.17", "O126": "C125 1.25, Si63 2.15"}, "bader_charges_e": {"Si63": 3.14, "N97": -1.28, "C125": 0.93, "O126": -1.29}, "gap_eV": {"r²SCAN+rVV10": 2.42, "HSE06-D3(BJ)": 3.45}, "dipole_e_Å": 0.04}, {"state": "the products on the surface", "energy_eV": -0.79, "lengths_Å": {"O126–Si63": 1.72, "C125–N97": 1.33, "Si63–N97": 3.08}, "height_of_its_Mo_above_the_undisturbed_layer's_highest_heavy_atom_Å": -0.5, "bonded_neighbours_Å": {"Si63": "N53 1.72, N66 1.73, N45 1.75, O126 1.72", "N97": "H99 1.01, H98 1.01, C125 1.33", "C125": "O126 1.32, N97 1.33, Mo122 2.24", "O126": "C125 1.32, Si63 1.72"}, "bader_charges_e": {"Si63": 3.21, "N97": -1.27, "C125": 1.08, "O126": -1.43}, "gap_eV": {"r²SCAN+rVV10": 2.87, "HSE06-D3(BJ)": 3.83}, "dipole_e_Å": -0.2}]}], "not_searched": ["No attack on the inhibitor was searched, since none of the usual sorts suits it and this precursor."], "rates": {"celsius": [150, 250, 350], "gas_pressure_Pa": 10, "log10_collisions_with_a_site_per_second": [4.2, 4.2, 4.1], "the_whole_molecule": {"vibrations": "estimated", "entropy_of_adsorption_J_per_mol_K_at_250_C_and_1_bar": -162, "desorption": {"log10_prefactor_per_second_at_250_C": 16.4, "arrhenius_activation_energy_eV_at_250_C": {"r²SCAN+rVV10": 0.48, "rev-vdW-DF2": 0.36, "optB88-vdW": 0.66, "HSE06-D3(BJ)": 0.59, "ωB97M-V": 0.56}, "log10_rate_constant_per_second": {"r²SCAN+rVV10": [10.7, 11.8, 12.5], "rev-vdW-DF2": [12.1, 13.0, "at once"], "optB88-vdW": [8.6, 10.1, 11.1], "HSE06-D3(BJ)": [9.4, 10.7, 11.6], "ωB97M-V": [9.7, 11.0, 11.9], "spread": [3.5, 2.9, null]}}, "log10_share_of_sites_taken_if_it_did_not_react": {"r²SCAN+rVV10": [-6.5, -7.6, -8.4], "rev-vdW-DF2": [-7.9, -8.8, -9.4], "optB88-vdW": [-4.4, -6.0, -7.0], "HSE06-D3(BJ)": [-5.2, -6.6, -7.5], "ωB97M-V": [-5.5, -6.9, -7.8], "spread": [3.5, 2.8, 2.4]}}, "reactions": [{"equation": "Mo(CO)₆ → Mo(CO)₅* + CO"}, {"equation": "Mo(CO)₆ → MoC₆O₆(NH₂)*, with what it took from the face in brackets", "vibrations": "calculated and estimated", "over_its_transition_state_from_the_bound_molecule": {"log10_prefactor_per_second_at_250_C": 10.6, "log10_rate_constant_per_second": {"r²SCAN+rVV10": [-4.2, -1.4, 0.6], "rev-vdW-DF2": [-2.4, 0.1, 1.8], "optB88-vdW": [-3.7, -0.9, 0.9], "HSE06-D3(BJ)": [-4.1, -1.3, 0.6], "ωB97M-V": [-7.1, -3.7, -1.4], "spread": [4.7, 3.8, 3.2]}}, "log10_rate_per_site_per_second_if_it_were_the_only_reaction": {"r²SCAN+rVV10": [-10.7, -9.0, -8.1], "rev-vdW-DF2": [-10.3, -8.8, -8.8], "optB88-vdW": [-8.1, -6.9, -6.9], "HSE06-D3(BJ)": [-9.2, -7.8, -7.1], "ωB97M-V": [-12.6, -10.5, -9.5], "spread": [4.5, 3.6, 2.6]}}]}}, "run_times": ["annealing of the layer with the learned potential PET-MAD and D3(BJ), 2 runs (121 to 137 atoms): 511 to 518 s each on 16 vCPUs (AMD EPYC).", "search for the precursor's poses on the layer with the learned potential PET-MAD and D3(BJ), 2 runs (134 to 150 atoms): 668 to 739 s each on 16 vCPUs (AMD EPYC).", "search for the precursor's reaction in the layer with the learned potential PET-MAD and D3(BJ), 4 runs (134 to 150 atoms): 1,458 to 2,687 s each on 16 vCPUs (AMD EPYC, Intel Xeon).", "r²SCAN+rVV10 relaxation of a molecule in the DFT code, with the learned potential PET-MAD choosing the steps, 2 runs (2 to 13 atoms): 14 to 85 s each on 8 vCPUs (AMD EPYC).", "r²SCAN+rVV10 single point of a molecule in the DFT code, with a search for lower electronic states, 2 runs (2 to 13 atoms): 18 to 46 s each on 8 vCPUs (AMD EPYC).", "r²SCAN+rVV10 relaxation, with the learned potential PET-MAD choosing the steps, 21 runs (121 to 150 atoms): 18 to 367 s each on 16 vCPUs (AMD EPYC, Intel Xeon).", "anneals by molecular dynamics, and relaxations with a learned potential, and not DFT, 8 runs (134 to 150 atoms): 58 to 184 s each on one shared H100.", "r²SCAN+rVV10 single point, with a search for lower electronic states, 15 runs (121 to 150 atoms): 38 to 246 s each on 16 vCPUs (AMD EPYC, Intel Xeon).", "r²SCAN+rVV10 search for a saddle in the DFT code, with the learned potential PET-MAD choosing the steps, 5 runs (134 to 150 atoms): 71 to 339 s each on 16 vCPUs (AMD EPYC, Intel Xeon).", "rev-vdW-DF2 single point, with a search for lower electronic states, 3 runs (121 to 137 atoms): 113 to 143 s each on 16 vCPUs (Intel Xeon).", "optB88-vdW single point, with a search for lower electronic states, 3 runs (121 to 137 atoms): 60 to 133 s each on 16 vCPUs (AMD EPYC, Intel Xeon).", "HSE06-D3(BJ) single point, with a search for lower electronic states, 3 runs (121 to 137 atoms): 114 to 368 s each on 16 vCPUs (AMD EPYC, Intel Xeon).", "ωB97M-V single point, with a search for lower electronic states, 3 runs (121 to 137 atoms): 331 to 1,524 s each on 16 vCPUs (AMD EPYC, Intel Xeon).", "rev-vdW-DF2 single point of a molecule in the DFT code, with a search for lower electronic states, 2 runs (2 to 13 atoms): 12 to 25 s each on 8 vCPUs (AMD EPYC).", "optB88-vdW single point of a molecule in the DFT code, with a search for lower electronic states, 2 runs (2 to 13 atoms): 10 to 25 s each on 8 vCPUs (AMD EPYC).", "HSE06-D3(BJ) single point of a molecule in the DFT code, with a search for lower electronic states (13 atoms): 9 s on one H200.", "ωB97M-V single point of a molecule in the DFT code, with a search for lower electronic states (13 atoms): 17 s on one H200.", "HSE06-D3(BJ) single point of a molecule in the DFT code, with a search for lower electronic states (2 atoms): 11 s on 8 vCPUs (AMD EPYC).", "ωB97M-V single point of a molecule in the DFT code, with a search for lower electronic states (2 atoms): 28 s on 8 vCPUs (AMD EPYC).", "rev-vdW-DF2 single points on 6 structures in the DFT code, with a search for lower electronic states, 2 runs (134 to 150 atoms): 254 to 822 s each on 16 vCPUs (Intel Xeon).", "optB88-vdW single points on 6 structures in the DFT code, with a search for lower electronic states, 2 runs (134 to 150 atoms): 197 to 352 s each on 16 vCPUs (AMD EPYC, Intel Xeon).", "HSE06-D3(BJ) single points on 6 structures in the DFT code, with a search for lower electronic states, 2 runs (134 to 150 atoms): 761 to 2,853 s each on 16 vCPUs (AMD EPYC, Intel Xeon).", "ωB97M-V single points on 6 structures in the DFT code, with a search for lower electronic states, 2 runs (134 to 150 atoms): 3,114 to 13,737 s each on 16 vCPUs (AMD EPYC, Intel Xeon).", "r²SCAN+rVV10 force constants by finite differences in the DFT code, 9 runs (121 to 150 atoms): 51 to 1,415 s each on 16 vCPUs (AMD EPYC, Intel Xeon).", "r²SCAN+rVV10 force constants by finite differences in the DFT code (13 atoms): 432 s on 8 vCPUs (AMD EPYC)."]}